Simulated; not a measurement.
{"formula": "Ca3Ni6PtB2", "space_group": "R-3m", "property": "Bader charges", "method": {"name": "r²SCAN, with Bader's analysis of the density", "program": "our DFT code", "known_error": "In our tests on over 100 crystals, our DFT code's and VASP's mean charges of an element differed by 0.01 e in the median, and by about 0.3 e at most, in perchlorates, where our DFT code's match a calculation with all the electrons."}, "notes": ["A Bader charge is not an oxidation state: in a salt it's usually smaller, and in an alloy it also counts how the atoms share the space.", "Our own script averages the atoms' charges, and gives any maximum of the density on a bond between two like atoms of a non-metal or metalloid to those atoms.", "Electrons between the atoms, as in an electride, count as an atom's unless the density has a maximum there.", "The values leave out spin–orbit coupling."], "values": {"mean_charges_e": {"Ca": 1.31, "Ni": -0.32, "Pt": -1.37, "B": -0.31}, "mean_basin_volumes_Å3": {"Ca": 12.5, "Ni": 14.2, "Pt": 24.5, "B": 8.0}}, "structure": {"cell": {"a": 5.123, "c": 21.535}, "sites": [["Ca", "3a", 0, 0, 0], ["Ca", "6c", 0, 0, 0.1445], ["Ni", "18h", 0.1629, 0.8371, 0.3959], ["Pt", "3b", 0, 0, 0.5], ["B", "6c", 0, 0, 0.3305]], "relaxed_in": "r²SCAN", "starting_structure": "a calculated one from the Open Quantum Materials Database"}, "ground_state": {"method": "r²SCAN", "program": "our DFT code", "energy_above_hull_meV_per_atom": 0, "magnetic_order": "none"}, "run_times": {"this_property": ["Our DFT code, r²SCAN single point with Bader charges (12 atoms, 675 k-points): 45 s on 4 vCPUs (AMD EPYC)."]}}